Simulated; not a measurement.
{"formula": "Sn3PS4Cl3", "space_group": "R3", "property": "band gap", "method": {"name": "HSE06, without phonons or spin–orbit coupling, but for the values that name the coupling", "program": "dft", "known_error": "In our tests on 150 semiconductors to which it gave 1 to 4 eV, HSE06 missed the measured gap by 0.3 eV on average, and was up to about 1 eV too narrow in ionic ones."}, "notes": ["HSE06's band edges were sought on its k-mesh, at points where the ground state's bands lie at or near their edges, and where its own levels pointed to a narrower gap. So a place that symmetry doesn't fix is usually taken from those bands, and is only rough.", "The change that spin–orbit coupling makes to the gap is from HSE06 made self-consistent with it.", "In our tests on 16 gaps under 4 eV, HSE06 with the coupling was 0.2 eV narrower than measured on average, and it can be 1 eV narrower in an ionic crystal.", "Coordinates of k are in the reciprocal axes of the conventional cell."], "caution": "The crystal's structure or ground state is in some doubt; see the notes after the results.", "values": {"band_gap_eV": 3.11, "gap_type": "indirect", "valence_top_at": "zone-boundary point k = (0.5, 0, 0.5)", "conduction_bottom_at": "near k = (0.09, 0.43, 0.31)", "least_direct_gap_eV": 3.42, "least_direct_gap_at": "near k = (0.29, 0.34, 0.4)", "band_gap_with_spin_orbit_eV": 3.03, "least_direct_gap_with_spin_orbit_eV": 3.31}, "structure": {"cell": {"a": 14.283, "c": 5.535}, "sites": [["Sn", "9b", 0.1066, 0.8863, 0], ["P", "3a", 0, 0, 0.4646], ["S", "3a", 0, 0, 0.0801], ["S", "9b", 0.0437, 0.155, 0.5438], ["Cl", "9b", 0.1502, 0.7509, 0.65]], "relaxed_in": "r²SCAN+rVV10", "starting_structure": "a calculated one, made by putting other elements into a structure from the Materials Project or the Crystallography Open Database and relaxing it with the learned potential PET-OMat"}, "ground_state": {"method": "r²SCAN+rVV10", "program": "dft", "energy_above_hull_meV_per_atom": 89, "band_gap_eV": 2.6, "band_gap_with_spin_orbit_eV": 2.52, "magnetic_order": "none"}, "notes_on_the_results": {"notes": ["The remaining notes are on the crystal's structure and ground state.", "The crystal's relaxation moved far from the starting structure."]}, "run_times": {"this_property": ["HSE06 single point with band energies, 2 runs (11 atoms): 19 s (32 k-points, bands at 3 k-points) and 29 s (3×3×3 k-mesh, bands at 4 k-points) on 16 vCPUs.", "HSE06+SOC single point with band energies (11 atoms, 3×3×3 k-mesh, bands at 4 k-points): 6.2 min on 16 vCPUs (Intel Xeon).", "Together these used 1.9 vCPU-hours."]}}